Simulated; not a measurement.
{"formula": "BaHgGeS4", "space_group": "Ama2", "property": "refractive index and optical absorption", "method": {"name": "r²SCAN+rVV10 by independent particles, moved to HSE06's gap, without excitons, local fields, phonons or spin–orbit coupling", "program": "dft", "known_error": "In our tests on 54 crystals with direct gaps over 1.2 eV, it missed the refractive index measured below the gap by 3% on average, while Abbe numbers were about a quarter too high, and absorption near the edge was often only half the measured."}, "notes": ["If p, d or f levels of Hg form a band edge, spin–orbit coupling mixes them, which can brighten a weak or forbidden transition, though not one that parity forbids, and can shrink the spread between polarisations.", "The onsets share the error of HSE06's gap. In our tests on 150 semiconductors to which it gave 1 to 4 eV, HSE06 missed the measured gap by 0.3 eV on average, and was up to about 1 eV too narrow in ionic ones.", "Coordinates of k are in the reciprocal axes of the conventional cell.", "The remaining notes are on the crystal's structure and ground state.", "The gap in r²SCAN+rVV10 is typically 20 to 30% too narrow, by our tests."], "values": {"refractive_index_at_long_wavelengths": 2.31, "electronic_permittivity": 5.33, "refractive_index_at_589_nm": 2.43, "refractive_index_at_589_nm_by_polarisation": {"along a": 2.34, "along b": 2.4, "along c": 2.55}, "birefringence_at_long_wavelengths": 0.186, "birefringence_at_589_nm": 0.212, "abbe_number": 14, "onset_of_direct_absorption_at_1_per_μm_eV": 3.41, "onset_above_band_gap_eV": 0.42, "onset_of_direct_absorption_at_10_per_μm_eV": 3.69, "direct_absorption_at_589_nm_per_μm": 0, "efficiency_of_an_ideal_solar_cell_0.5_μm_thick_by_direct_absorption_percent": 1.8}, "structure": {"cell": {"a": 10.786, "b": 10.577, "c": 6.499}, "sites": [["Ba", "4a", 0, 0, 0], ["Hg", "4b", 0.25, 0.176, 0.4423], ["Ge", "4b", 0.25, 0.2873, 0.98], ["S", "4b", 0.25, 0.106, 0.7978], ["S", "4b", 0.25, 0.4405, 0.7555], ["S", "8c", 0.0869, 0.2744, 0.1897]], "relaxed_in": "r²SCAN+rVV10", "starting_structure": "a guess, made by putting other elements into a structure that a learned potential had relaxed, and scaling its cell"}, "ground_state": {"method": "r²SCAN+rVV10", "program": "dft", "energy_above_hull_meV_per_atom": 0, "magnetic_order": "none"}, "notes_on_the_results": {"notes": ["Every transition is moved up by 0.72 eV, which makes the least direct gap 2.99 eV, as in HSE06. That is also its band gap.", "The transition across r²SCAN+rVV10's least direct gap, at the zone-boundary point k = (0, 1, 0), is forbidden or nearly so: its Kane energy 2|p|²/m is under 0.01 eV. The first transition at that point whose mean Kane energy is 1 eV or more lies 1.69 eV higher.", "Direct absorption that is under 1 per μm, but can still matter in a thick piece, begins at the least direct gap of 2.99 eV.", "Some polarisation reaches 1 per μm at 3.27 eV, and at 3.59 eV all of them do, a spread of 0.32 eV. By axis, it is first reached at 3.27 eV along a, 3.56 eV along b and 3.59 eV along c.", "Up to 10 eV, the mean ε₂, smoothed by 0.1 eV, has peaks of 6.6 at 5.3 eV and 8.6 at 7.2 eV.", "Sunlight (AM1.5G) offers 1.9 mA/cm² above the band gap of 2.99 eV, of which a film 500 nm thick on a mirror, with no reflection at its front, absorbs 0.7. With only the radiative loss of a perfect absorber with that gap, a film's efficiency would be 1.8%."]}, "run_times": {"this_property": ["HSE06 single point with band energies (14 atoms, 32 k-points, bands at 1 k-point): 24 s on 16 vCPUs (Intel Xeon).", "r²SCAN+rVV10 single point with independent-particle optics (14 atoms, 48 k-points, 24-point k-mesh for the optics, 145 bands, k·p interpolation between the k-points): 62 s on 4 vCPUs (AMD EPYC).", "r²SCAN+rVV10 single point with independent-particle optics (14 atoms, 48 k-points, 1 k-point for the optics, 36 empty bands): 42 s on 4 vCPUs (AMD EPYC).", "Together these used 13 vCPU-minutes."]}}